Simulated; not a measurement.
{"formula": "NiAlP", "space_group": "F-43m", "property": "Bader charges", "method": {"name": "r²SCAN, with Bader's analysis of the density", "program": "our DFT code", "known_error": "In our tests on over 100 crystals, our DFT code's and VASP's mean charges of an element differed by 0.01 e in the median, and by about 0.3 e at most, in perchlorates, where our DFT code's match a calculation with all the electrons."}, "notes": ["A Bader charge is not an oxidation state: in a salt it's usually smaller, and in an alloy it also counts how the atoms share the space.", "Our own script averages the atoms' charges, and gives any maximum of the density on a bond between two like atoms of a non-metal or metalloid to those atoms.", "Electrons between the atoms, as in an electride, count as an atom's unless the density has a maximum there."], "structure": {"cell": {"a": 5.431}, "sites": [["Ni", "4a", 0, 0, 0], ["Al", "4c", 0.25, 0.25, 0.25], ["P", "4d", 0.75, 0.75, 0.75]], "relaxed_in": "r²SCAN", "starting_structure": "a calculated one from the Alexandria database"}, "values": {"mean_charges_e": {"Ni": -1.15, "Al": 2.19, "P": -1.05}, "mean_basin_volumes_Å3": {"Ni": 15.4, "Al": 5.2, "P": 19.4}}, "ground_state": {"method": "r²SCAN", "program": "our DFT code", "energy_above_hull_meV_per_atom": 95, "magnetic_order": "none"}, "run_times": {"this_property": ["Our DFT code, r²SCAN single point with Bader charges (3 atoms, 17×17×17 k-mesh): 7 s on 4 vCPUs (Intel Xeon)."]}}